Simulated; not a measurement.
{"defect": "a vacancy of O", "place": "2.3 Å into the amorphous Al₂O₃ from interface 2, ZnO(11-20) over amorphous Al₂O₃", "stack": "amorphous Al₂O₃ on ZnO(11-20)", "series": ["the O vacancy in a stack of amorphous Al₂O₃ on ZnO(11-20), by its depth at interface 2, ZnO(11-20) over amorphous Al₂O₃"], "model": "The clean cell has 253 atoms and is 11.2 × 10.4 Å in the plane. It repeats 13 Å of ZnO and 12 Å of amorphous Al₂O₃, with no vacuum. The periodic stack has 13 Å of ZnO(11-20), at its own lattice, and 12 Å of amorphous Al₂O₃, with two abrupt interfaces and no hydrogen. The glass was melted and quenched between the crystal's faces, with springs to keep the crystal whole, on the learned potential NEP89, and then annealed on the learned potential PET-MAD, while a restraint kept the layers from polarising along the normal. This one was chosen from 8 that r²SCAN relaxed, by their energies, gaps, built-in fields and odd coordinations. r²SCAN aged it by keeping whichever of 210 local disturbances lowered it without ordering the glass further, and relaxed its atoms and its period. One that lowered it by 0.3 eV, at rough settings, wasn't kept. It is one model of many possible local structures. The disorder of so small a cell leaves a built-in field of about 0.7 V/nm in the film, in HSE06, which shifts its levels with depth.", "method": "Plane-wave PAW DFT in our DFT code, with waves that fade out about a cutoff of 510 eV and end at 561, the one k-point (¼, ¼, ¼) and 0.01 eV of Gaussian smearing. The meta-GGA r²SCAN and the screened hybrid HSE06 each relaxed all the atoms, at a fixed lattice. The learned potential PET-MAD, which knows no charge, relaxed 54 starts near this site and proposed 16 forms. Rough neutral single points, and then the relaxed states' orbitals, suggested which charges could be stable with the Fermi level between about -0.5 and 4.1 eV on HSE06's scale below. No charge past ±4 was tried, nor past ±2 in a cell that differs from the clean one only by an O atom or an added H. r²SCAN relaxed the likeliest forms, and some that were built by rule, with the charge +2, +1 or 0. In each charge that it held, it also relaxed any new form among the lowest two that another learned potential found from those forms and 32 or more distortions. That search had two rounds, whose starts and forms are counted together, repeats included. The second had more and other distortions, and handed up to twice as many forms to r²SCAN. HSE06 relaxed the lowest of them and further starts, with the charge +2, +1 or 0. Each charge's lowest state was then solved again, in every functional, with a free spin and a search for lower electronic states. A charge counts only if it stays at the defect. Its periodic images are removed by this study's own solution of Komsa and Pasquarello's model, with a Gaussian charge and a fitted dipole between layers of calculated permittivity, lined up at the far atoms. As a check, HSE06 relaxed each state again in a cell of twice the area, without that search. A layer's band edges are calculated apart, in the same functional on a k-mesh, and lined up by the potential at its inner atoms. They are the bulk material's, and lack a thin layer's confinement, though a monolayer's are those of the lone sheet. A crystal's have r²SCAN's shift from spin–orbit coupling, which nothing else has, and a glass's lie in the tails of its bands. No energy has vibrations or temperature.", "known_errors": "Against 10 measured levels of dangling bonds at Si and SiC under SiO₂, HSE06 was 0.58 eV off on average (28% of the gap). That failed our check, as it did no better between like cases than predicting no change. On Si its +1/0 levels were on average 0.31 eV too low (28%), and its 0/−1 levels 0.13 eV too high (12%). On SiC those of a C adatom over a second-layer C, which may not be the measured centre, were 2.01 eV too high (62%). Against 46 measured levels of main-group defects in bulk crystals, placed in the middle of such stacks' channels, HSE06 gave a value for 43, and was 0.13 eV off on average (7% of the gap). That missed our marks, but beat predicting no change between like cases. Against 24 measured levels of transition metals placed likewise, HSE06 was 0.18 eV off on average (13% of the gap). That passed our check. Against 9 measured levels in insulators, which are less surely assigned, HSE06 gave a value for 7, and was 0.54 eV off on average (8% of the insulator's calculated gap), mostly too low. That missed our marks, but beat predicting no change between like cases. Against 36 measured valence offsets at insulators, HSE06 was 0.73 eV off on average (36% of their size), mostly too low. That missed our marks, but beat predicting no change between like cases. HSE06's isotropic hyperfine couplings were a median of 22% from 9 measured ones. That missed our marks, but beat predicting no change between like cases. This stack's HSE06 barrier for holes from ZnO into amorphous Al₂O₃, as a mean over its interfaces, is 0.93 eV (85%) under the median of 2 laboratories' measurements. A 4×4 k-mesh moved r²SCAN's formation energies of seven defects by up to 0.03 eV (about 1%) in a stack on Si that is 12 Å wide, and a Si vacancy's by 0.18 eV (about 5%) in one of 11 Å. The search for forms had one round unless the method says two, and it can miss a lower one, above all in a glass. After one round, a harder search put some charge over 0.1 eV lower in r²SCAN in 18 of 70 random defects, by 0.55 eV on average (19% of those formation energies) and up to 1.3. After two, a third round did so in 8 of 50 others, by 0.47 eV on average (23% of those formation energies) and up to 1.0. A state with fewer than two unpaired electrons had our DFT code's light search for lower electronic states, and its standard one lowered none of 180 such states. In 139 defects, VASP's r²SCAN levels on the same structures differed by 0.02 eV on average (0.8% of the first layer's HSE06 gap).", "notes": ["In r²SCAN charge +2 lies 2.55 eV lower, by its relaxation alone, once the defect has moved to a site nearby, which isn't counted here.", "A cell of twice the area moves HSE06's energy of charge +2 by -0.50 eV and 0 by -0.23 eV, so the values aren't converged to better than that.", "In a cell of twice the area, charge +2, +1 and 0 relaxed to other bonds, which is part of its change there.", "No vacancy was annealed. An ionic glass can close up around an ionised one, so charge +2 may reach lower forms, which would raise its levels. In two bulk cells of amorphous IGZO, anneals gained 0.5 to 0.9 eV, though much of that may have been the glass's own ageing.", "The defect may have further levels in its own layer's wider gap, since a charge whose orbital lies in the bands of ZnO can't be kept on it here.", "At a level outside the gap of ZnO, one of the two charges would in time give its carrier to those bands. It stays at the defect here, since this thin cell's gap is wider or its own atoms hold it."], "conventions": "Edges, levels and orbitals count from each functional's own valence edge of ZnO, where that layer comes nearest to the defect. A formation energy has the Fermi level there, and exchanges atoms with O₂ molecules. Atoms keep their numbers in the clean stack. The near atoms' places count from the defect's centre, with z across the layers. Each is at its periodic image nearest that, so a bond may cross the cell's edge. An IAO charge is an atom's charge in our DFT code's intrinsic atomic orbitals. A distortion includes any shift of whole layers against each other, which so small a cell can exaggerate.", "the_site_in_the_clean_stack_in_HSE06": {"atoms": [{"atom": "O125", "bonds_angstrom": ["Al 1.768", "Al 1.879", "Al 1.893"], "bond_angles_degrees": [97.4, 123.2, 125.5], "iao_charge": -0.9}], "distances_between_its_neighbours_angstrom": [2.83, 3.21, 3.25]}, "band_edges_eV": {"HSE06": {"ZnO": {"valence": 0.0, "conduction": 2.52}, "amorphous Al₂O₃": {"valence": -0.46, "conduction": 4.98}}, "HISS": {"ZnO": {"valence": 0.0, "conduction": 3.44}, "amorphous Al₂O₃": {"valence": -0.55, "conduction": 5.96}}, "TASK": {"ZnO": {"valence": 0.0, "conduction": 2.21}, "amorphous Al₂O₃": {"valence": -0.65, "conduction": 5.47}}, "r²SCAN": {"ZnO": {"valence": 0.0}, "amorphous Al₂O₃": {"valence": -0.55, "conduction": 3.82}}, "G₀W₀ from HSE06, in the bulk crystal, on HSE06's scale, with no like correction to the defect's levels": {"known_error": "G₀W₀'s edges aren't shown to be better than the hybrids'. It has no vertex terms or vibrations, its gap of Si is 1.41 eV, or 26% over the 1.12 measured at room temperature, and a start from r²SCAN made seven crystals' gaps 6 to 15% narrower.", "ZnO": {"valence": -1.18, "conduction": 2.63}}}, "lowest held charges as the Fermi level rises through the gap of ZnO": {"HSE06": ["+2", "+1"], "HISS": ["+2", "+1", "0"], "TASK": ["+2", "+1", "0"], "r²SCAN": ["+2", "+1"]}, "charge_transition_levels": [{"charges": "+2/+1", "eV": {"r²SCAN": 0.84}, "against ZnO": {"in the gap": ["HSE06", "HISS", "TASK", "r²SCAN"]}, "in_HSE06": {"both_charges_can_be_the_lowest": true, "mass_weighted_distortion_angstrom_root_u": 17.2, "note": "The two charges differ in their bonds, so the distortion and any relaxation energy include that rebonding, which may have a barrier.", "from the edges of ZnO, eV": {"under_conduction": 0.68}, "from the edges of amorphous Al₂O₃, eV": {"over_valence": 2.3, "under_conduction": 3.14}, "at the fixed atoms of charge +1": {"vertical_level_eV": 0.15, "relaxation_energy_eV": 1.68}, "eV in a cell of twice the area": 2.19}}, {"charges": "+1/0", "eV": {"HSE06": 2.65, "HISS": 3.29, "TASK": 2.18, "r²SCAN": 1.83}, "against ZnO": {"over the conduction edge": ["HSE06", "r²SCAN"], "in the gap": ["HISS", "TASK"]}, "in_HSE06": {"both_charges_can_be_the_lowest": true, "mass_weighted_distortion_angstrom_root_u": 4.5, "note": "The two charges differ in their bonds, so the distortion and any relaxation energy include that rebonding, which may have a barrier.", "from the edges of ZnO, eV": {"over_valence": 2.65, "under_conduction": -0.13}, "from the edges of amorphous Al₂O₃, eV": {"over_valence": 3.11, "under_conduction": 2.33}, "at the fixed atoms of charge 0": {"vertical_level_eV": 1.26, "relaxation_energy_eV": 1.39}, "eV in a cell of twice the area": 2.56}}], "U = E(q+1) + E(q−1) − 2E(q), in eV, by q": {"+1": {"HISS": 0.8, "r²SCAN": 1.0}}, "charge_states": [{"charge": "+2", "formation_energy_eV": {"r²SCAN": 3.31}, "in_HSE06": {"net_spin_moment_mu_B": 0, "atoms": [{"atom": "Al137", "bonds_angstrom": {"O205": 1.696, "O202": 1.7, "O192": 1.762, "O247": 1.974}, "bond_angles_degrees": [85.3, 92.6, 96.5, 114.6, 122.8, 134.8], "iao_charge": 1.36, "iao_charge_in_the_clean_stack": 1.34}, {"atom": "Al149", "bonds_angstrom": {"O182": 1.703, "O189": 1.761, "O204": 1.795, "O124": 1.889}, "bond_angles_degrees": [85.4, 104.8, 109.2, 112.5, 116.7, 123.4], "iao_charge": 1.27, "iao_charge_in_the_clean_stack": 1.25}, {"atom": "Al166", "bonds_angstrom": {"O182": 1.732, "O242": 1.793, "O190": 1.819, "O213": 1.891}, "bond_angles_degrees": [92.9, 93.8, 98.2, 101.4, 137.2, 143.4], "iao_charge": 1.35, "iao_charge_in_the_clean_stack": 1.32}, {"atom": "Zn4", "bonds_angstrom": {"O107": 1.931, "O245": 1.971, "O228": 2.013}, "bond_angles_degrees": [106.1, 106.5, 111.2], "iao_charge": 1.5, "iao_charge_in_the_clean_stack": 1.48}, {"atom": "O182", "bonds_angstrom": {"Al149": 1.703, "Al166": 1.732}, "bond_angles_degrees": [144.0], "iao_charge": -0.95, "iao_charge_in_the_clean_stack": -1.02}, {"atom": "Al147", "bonds_angstrom": {"O126": 1.725, "O231": 1.774, "O117": 1.788, "O190": 1.877}, "bond_angles_degrees": [89.9, 96.3, 96.8, 107.8, 109.1, 151.1], "iao_charge": 1.32, "iao_charge_in_the_clean_stack": 1.27}, {"atom": "O202", "bonds_angstrom": {"Al163": 1.688, "Al137": 1.7}, "bond_angles_degrees": [129.6], "iao_charge": -0.94, "iao_charge_in_the_clean_stack": -0.89}, {"atom": "Al160", "bonds_angstrom": {"O204": 1.78, "O115": 1.785, "O179": 1.792, "O124": 1.895}, "bond_angles_degrees": [85.6, 105.1, 106.4, 109.8, 111.2, 136.3], "iao_charge": 1.35, "iao_charge_in_the_clean_stack": 1.29}], "distances_across_the_defect_angstrom": {"Al149–Al166": 3.27, "Al137–Al149": 4.24, "Al137–Al166": 4.9}, "new_bonds_angstrom": {"O118–Al159": 2.0, "Al137–O247": 1.97}, "broken_bonds_angstrom": {"Zn4–O182": 2.9, "Al147–O202": 3.8, "Al160–O247": 2.81, "Al161–O182": 3.04}, "largest_move_of_a_host_atom_angstrom": {"within 5 Å": 1.61, "beyond": 0.36}, "included_correction_for_periodic_images_eV": 0.38, "near_atoms_angstrom": {"O182": [0.39, 0.59, 0.63], "Al149": [-1.08, 1.13, 1.29], "Al166": [1.1, -0.18], "O205": [-1.51, -1.92, -1.44], "O204": [-2.56, 1.42, 0.31], "Al137": [-1.03, -2.87, -0.11], "O190": [3.04, 0.14, 0.79], "O192": [1.61], "O213": [1.28, 2.91, -0.3], "O189": [-1.54, 0.44, 2.85], "O242": [2.78, -1.69], "O124": [3.01, 1.34], "Zn4": [2.22, 2.87], "Zn8": [-1.58, -1.56, 3.02], "O202": [0.41, -3.74, -0.35], "Al129": [0.28, 3.36, -1.77], "Al147": [3.48, -1.67, 0.54], "Al160": [-2.33, 3.17, 0.08], "O115": [-1.52, 3.51, -1.48], "O228": [1.95, 2.8, 2.59], "O117": [3.93, -1.53], "Al163": [1.33, -3.95, -1.75], "O107": [1.26, 0.38, 4.48], "O126": [3.25, -3.34, 0.89], "O247": [-2.01, -4.49, 0.45], "O245": [4.16, 0.55, 3.09], "O231": [4.93, -1.45, 1.53], "O179": [-3.92, 3.98, 0.0]}}, "change of HSE06's formation energy in a cell of twice the area, eV": -0.5, "higher_forms_without_the_electronic_search": {"r²SCAN": [{"eV_higher": 0.07, "net_spin_moment_mu_B": 0, "new_bonds_angstrom": {"O118–Al159": 2.0, "Al137–O247": 1.98, "Al150–O224": 2.17, "Al151–O194": 2.06, "Al155–O206": 1.93, "Al178–O215": 1.98}, "broken_bonds_angstrom": {"Zn4–O182": 2.86, "Al140–O215": 2.78, "Al147–O202": 3.8, "Al155–O230": 3.04, "Al160–O247": 2.75, "Al161–O182": 3.05}}]}}, {"charge": "+1", "formation_energy_eV": {"HSE06": 3.03, "HISS": 2.82, "r²SCAN": 4.14}, "in_HSE06": {"atoms": [{"atom": "Al137", "bonds_angstrom": {"O202": 1.731, "O205": 1.734, "O192": 1.761, "Al163": 2.794}, "bond_angles_degrees": [83.3, 96.9, 109.1, 113.5, 118.9, 128.6], "iao_charge_in_the_clean_stack": 1.34}, {"atom": "Al149", "bonds_angstrom": {"O189": 1.757, "O182": 1.759, "O204": 1.802, "O124": 1.803}, "bond_angles_degrees": [86.5, 99.0, 104.7, 107.9, 120.2, 138.1], "iao_charge_in_the_clean_stack": 1.25}, {"atom": "Al166", "bonds_angstrom": {"O190": 1.822, "O182": 1.839, "O242": 1.85, "O202": 1.873, "O213": 2.144}, "iao_charge": 1.32, "iao_charge_in_the_clean_stack": 1.32}, {"atom": "Al163", "bonds_angstrom": {"O211": 1.725, "O249": 1.812, "O123": 1.812, "Al137": 2.794}, "bond_angles_degrees": [73.8, 103.3, 105.6, 105.8, 127.1, 128.3], "iao_charge": 1.12, "iao_charge_in_the_clean_stack": 1.38}, {"atom": "Al153", "bonds_angstrom": {"O197": 1.786, "O190": 1.814, "O121": 1.845, "O245": 1.864, "O226": 1.951}, "iao_charge": 1.21}, {"atom": "O231", "bonds_angstrom": {"Al162": 1.798, "Al141": 1.985, "Al147": 2.022, "Zn6": 2.06}, "bond_angles_degrees": [90.0, 92.5, 106.7, 108.6, 113.2, 144.2], "iao_charge": -0.97, "iao_charge_in_the_clean_stack": -0.98}, {"atom": "Al161", "bonds_angstrom": {"O225": 1.766, "O228": 1.785, "O213": 1.792, "O124": 1.837}, "bond_angles_degrees": [97.1, 99.4, 105.5, 116.0, 117.7, 119.6], "iao_charge": 1.26, "iao_charge_in_the_clean_stack": 1.23}, {"atom": "O182", "bonds_angstrom": {"Al149": 1.759, "Al166": 1.839, "Zn4": 2.126}, "bond_angles_degrees": [98.0, 121.3, 137.1], "iao_charge": -0.98, "iao_charge_in_the_clean_stack": -1.02}], "distances_across_the_defect_angstrom": {"Al137–Al166": 3.31, "Al149–Al166": 3.35, "Al137–Al149": 3.84}, "new_bonds_angstrom": {"Al141–O231": 1.98, "Al162–O183": 2.09, "Al166–O202": 1.87}, "broken_bonds_angstrom": {"Al153–O231": 3.05, "Al161–O182": 2.7, "Al163–O202": 3.11, "Al176–O207": 2.72}, "largest_move_of_a_host_atom_angstrom": {"within 5 Å": 1.28, "beyond": 0.68}, "hirshfeld_spins": {"Al163": 0.34, "Al137": 0.26, "O123": 0.06}, "hyperfine_couplings_MHz": [{"atom": "Al163", "isotope": "Al-27", "isotropic": 540.1, "principal_values": [509.0, 509.2, 602.3]}, {"atom": "Al137", "isotope": "Al-27", "isotropic": 250.6, "principal_values": [229.1, 229.2, 293.5]}, {"atom": "O123", "isotope": "O-17", "isotropic": -55.4, "principal_values": [-72.8, -46.9, -46.4]}, {"atom": "O126", "isotope": "O-17", "isotropic": -35.7, "principal_values": [-48.8, -29.2, -29.1]}], "localised_orbitals": [{"eV": 0.88, "spin": "up", "share_on_the_near_atoms": 0.37, "largest_shares": {"Al163": 0.31, "Al137": 0.23, "O126": 0.07, "O123": 0.07}}], "included_correction_for_periodic_images_eV": 0.09, "near_atoms_angstrom": {"O182": [0.63, 0.71, 1.28], "Al166": [1.82, 0.62, -0.12], "O202": [1.5, -1.22, -0.23], "Al149": [-1.06, 1.15, 1.5], "Al137": [0.06, -2.17, -0.07], "O205": [-1.16, -1.79, -1.25], "O204": [-2.52, 1.41, 0.48], "O213": [1.2, 2.67, -0.28], "O192": [-0.71, -2.75, 1.4], "O189": [-1.65, 0.31, 2.93], "O242": [2.82, 0.85, -1.66], "O124": [-0.89, 2.94, 1.52], "O190": [3.37, 0.07, 0.68], "Zn4": [2.03, 0.87, 2.86], "Al129": [0.31, 3.24, -1.71], "Al147": [3.21, -1.78, 0.32], "Zn8": [-1.62, -1.72, 2.9], "Al161": [0.89, 3.39, 1.33], "O123": [0.84, -2.74, -2.78], "O228": [1.96, 2.92, 2.68], "Al163": [1.49, -3.99, -1.65], "O245": [4.01, 0.48, 3.05], "O121": [-4.76, 0.02, 1.79], "Al153": [4.84, 0.84, 1.42], "Al162": [-4.61, -1.96, 1.62], "Zn6": [3.91, -1.53, 3.18], "O225": [0.68, 5.14, 1.48], "O249": [0.91, 4.84, -2.28], "O211": [3.19, -4.04, -1.94], "O231": [4.83, -2.21, 1.46], "O197": [4.76, 2.62, 1.3], "O226": [-5.55, 0.92, -0.35], "Al141": [4.55, -4.14, 1.13]}}, "change of HSE06's formation energy in a cell of twice the area, eV": -0.14}, {"charge": "0", "formation_energy_eV": {"HSE06": 5.68, "HISS": 6.11, "r²SCAN": 5.98}, "in_HSE06": {"net_spin_moment_mu_B": 0, "atoms": [{"atom": "Al137", "bonds_angstrom": {"O202": 1.778, "O205": 1.782, "O192": 1.805, "Al163": 2.514}, "bond_angles_degrees": [92.4, 101.6, 107.3, 108.0, 119.8, 125.4], "iao_charge": 0.97, "iao_charge_in_the_clean_stack": 1.34}, {"atom": "Al149", "bonds_angstrom": {"O189": 1.757, "O182": 1.762, "O124": 1.801, "O204": 1.808}, "bond_angles_degrees": [86.0, 96.9, 105.2, 107.9, 119.8, 139.5], "iao_charge": 1.25, "iao_charge_in_the_clean_stack": 1.25}, {"atom": "Al166", "bonds_angstrom": {"O190": 1.828, "O182": 1.832, "O202": 1.834, "O242": 1.857, "O213": 2.201}, "iao_charge": 1.31, "iao_charge_in_the_clean_stack": 1.32}, {"atom": "Al153", "bonds_angstrom": {"O197": 1.792, "O190": 1.82, "O121": 1.854, "O245": 1.866, "O226": 1.927}, "iao_charge": 1.21}, {"atom": "O231", "bonds_angstrom": {"Al162": 1.776, "Al141": 1.976, "Zn6": 2.023, "Al147": 2.16}, "bond_angles_degrees": [88.1, 90.6, 107.5, 110.9, 111.8, 145.1], "iao_charge": -0.98, "iao_charge_in_the_clean_stack": -0.98}, {"atom": "Al161", "bonds_angstrom": {"O225": 1.763, "O213": 1.792, "O228": 1.796, "O124": 1.844}, "bond_angles_degrees": [96.4, 98.4, 102.2, 117.9, 119.9, 120.5], "iao_charge": 1.25, "iao_charge_in_the_clean_stack": 1.23}, {"atom": "O182", "bonds_angstrom": {"Al149": 1.762, "Al166": 1.832, "Zn4": 2.094}, "bond_angles_degrees": [99.7, 124.5, 134.7], "iao_charge": -0.98, "iao_charge_in_the_clean_stack": -1.02}, {"atom": "Al163", "bonds_angstrom": {"O211": 1.787, "O249": 1.843, "O123": 1.873, "Al137": 2.514}, "bond_angles_degrees": [79.6, 98.9, 100.5, 103.1, 127.5, 132.7], "iao_charge": 0.88, "iao_charge_in_the_clean_stack": 1.38}], "distances_across_the_defect_angstrom": {"Al149–Al166": 3.32, "Al137–Al166": 3.41, "Al137–Al149": 4.04}, "new_bonds_angstrom": {"Al137–Al163": 2.51, "Al141–O231": 1.98, "Al166–O202": 1.83}, "broken_bonds_angstrom": {"Al153–O231": 3.01, "Al161–O182": 2.59, "Al163–O202": 3.14}, "largest_move_of_a_host_atom_angstrom": {"within 5 Å": 1.29, "beyond": 0.67}, "localised_orbitals": [{"eV": 1.94, "spin": "both", "share_on_the_near_atoms": 0.4, "largest_shares": {"Al163": 0.32, "Al137": 0.27, "O123": 0.06}}], "included_correction_for_periodic_images_eV": -0.01, "near_atoms_angstrom": {"O182": [0.68, 0.78, 1.31], "O202": [1.46, -1.2, -0.2], "Al166": [1.82, 0.59, -0.11], "Al149": [-1.04, 1.15, 1.49], "Al137": [0.11, -2.35, -0.17], "O205": [-1.14, -1.75, -1.3], "O204": [-2.5, 1.41, 0.46], "O213": [2.7, -0.3], "O192": [-0.72, -2.73, 1.39], "O189": [-1.62, 0.31, 2.92], "O242": [2.79, 0.84, -1.67], "O124": [-0.88, 2.94, 1.5], "O190": [3.38, 0.07, 0.67], "Al147": [3.15, -1.79, 0.31], "Zn4": [2.07, 0.87, 2.87], "Al129": [0.3, 3.24, -1.73], "Zn8": [-1.56, -1.72, 2.87], "Al161": [0.91, 3.37, 1.34], "O123": [-2.76, -2.91], "O228": [2.01, 2.92, 2.69], "Al163": [1.34, -4.0, -1.61], "O121": [-4.71, 0.04, 1.8], "O245": [4.04, 0.47, 3.05], "Al153": [4.86, 0.83, 1.41], "Al162": [-4.54, -1.93, 1.64], "Zn6": [3.96, -1.55, 3.17], "O225": [0.72, 5.1, 1.58], "O249": [0.86, 4.8, -2.35], "O211": [3.1, -4.06, -1.93], "O231": [4.91, -2.19, 1.5], "O197": [4.8, 2.61, 1.3], "O226": [-5.55, 0.87, -0.35], "Al141": [4.62, -4.11, 1.18]}}, "change of HSE06's formation energy in a cell of twice the area, eV": -0.23, "higher_forms_without_the_electronic_search": {"r²SCAN": [{"eV_higher": 0.43, "net_spin_moment_mu_B": 0}, {"eV_higher": 0.51, "net_spin_moment_mu_B": 0, "new_bonds_angstrom": {"Al137–Al149": 2.79, "Al166–O197": 2.1}, "broken_bonds_angstrom": {"Al176–O207": 2.7}}]}}], "to_add_to_HSE06's_formation_energies_eV": {"with O from amorphous Al₂O₃ that is in equilibrium with the element Al": -5.0}, "agreement_of_the_functionals": {"formation_energies_of_one_sign": "3 of 3"}, "run_times": ["r²SCAN relaxation in our DFT code, 21 runs (252 to 253 atoms): 73 to 612 s each on 16 vCPUs (AMD EPYC, AMD EPYC 9755, Intel Xeon, Intel Xeon 6975P-C, Intel Xeon Platinum 8488C).", "search of the defect's forms with the learned potential PET-MAD, 2 runs (252 atoms): 447 to 576 s each on 16 vCPUs (AMD EPYC).", "r²SCAN single point with a search for lower states in our DFT code, 5 runs (252 to 253 atoms): 106 to 332 s each on 16 vCPUs (AMD EPYC, AMD EPYC 9755, Intel Xeon 6975P-C).", "r²SCAN rough single points on the proposed forms in our DFT code, 3 runs (252 atoms): 87 to 243 s each on 16 vCPUs (AMD EPYC, AMD EPYC 9R45, Intel Xeon).", "relaxations with a learned potential, and not DFT, 4 runs (252 atoms): 8 to 18 s each on one shared H100.", "HSE06 relaxation in our DFT code, 4 runs (252 to 253 atoms): 278 to 707 s each on 16 vCPUs (AMD EPYC).", "HSE06 single point with a search for lower states in our DFT code (253 atoms): 45 s on one H200.", "HSE06 single point with a search for lower states in our DFT code, 5 runs (252 atoms): 593 to 1,624 s each on 32 vCPUs (AMD EPYC, AMD EPYC 9755, Intel Xeon).", "HISS single point with a search for lower states in our DFT code, 3 runs (252 atoms): 990 to 1,763 s each on 32 vCPUs (AMD EPYC 9755, Intel Xeon).", "HISS single point with a search for lower states in our DFT code (253 atoms): 56 s on one H200.", "TASK single point with a search for lower states in our DFT code, 4 runs (252 to 253 atoms): 144 to 278 s each on 16 vCPUs (AMD EPYC, AMD EPYC 9755, Intel Xeon Platinum 8488C).", "HSE06 relaxation in our DFT code (506 atoms): 1,159 s on 60 vCPUs (Intel Xeon).", "HSE06 relaxation in our DFT code, 3 runs (505 atoms): 40 to 70 s each on one H100."]}